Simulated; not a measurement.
{"formula": "RaSbO2I", "space_group": "Cmcm", "property": "refractive index and optical absorption", "method": {"name": "r²SCAN+rVV10 by independent particles, moved to HSE06's gap, without excitons, local fields, phonons or spin–orbit coupling", "program": "dft", "known_error": "In our tests on 54 crystals with direct gaps over 1.2 eV, it missed the refractive index measured below the gap by 3% on average, while Abbe numbers were about a quarter too high, and absorption near the edge was often only half the measured."}, "notes": ["If p, d or f levels of Sb and I form a band edge, spin–orbit coupling mixes them, which can brighten a weak or forbidden transition, though not one that parity forbids, and can shrink the spread between polarisations.", "The onsets share the error of HSE06's gap. In our tests on 31 oxides and halides of Zn, Cd, Ga, In, Ge, Sn or Sb, HSE06's gap was nearly always narrower than the measured one, by 0.55 eV on average.", "Coordinates of k are in the reciprocal axes of the conventional cell.", "The remaining notes are on the crystal's structure and ground state.", "Nearly all the compounds of Ra from which the hull is built are copies of like elements' compounds, so a missing competing phase is likelier than usual.", "The gap in r²SCAN+rVV10 is typically 20 to 30% too narrow, by our tests."], "values": {"refractive_index_at_long_wavelengths": 2.06, "electronic_permittivity": 4.24, "refractive_index_at_589_nm": 2.12, "refractive_index_at_589_nm_by_polarisation": {"along a": 2.12, "along b": 2.08, "along c": 2.17}, "birefringence_at_long_wavelengths": 0.089, "birefringence_at_589_nm": 0.095, "abbe_number": 23, "onset_of_direct_absorption_at_1_per_μm_eV": 4.15, "onset_above_band_gap_eV": 0.73, "onset_of_direct_absorption_at_10_per_μm_eV": 4.82, "direct_absorption_at_589_nm_per_μm": 0, "efficiency_of_an_ideal_solar_cell_0.5_μm_thick_by_direct_absorption_percent": 0.2}, "structure": {"cell": {"a": 6.143, "b": 14.817, "c": 5.649}, "sites": [["Ra", "4c", 0, 0.1095, 0.25], ["Sb", "4c", 0, 0.4401, 0.25], ["O", "8e", 0.2916, 0, 0], ["I", "4c", 0, 0.7461, 0.25]], "relaxed_in": "r²SCAN+rVV10", "starting_structure": "a guess, made by putting other elements into another crystal's structure, with its cell estimated from like compounds, by learned potentials and a fit to DFT's volumes"}, "ground_state": {"method": "r²SCAN+rVV10", "program": "dft", "energy_above_hull_meV_per_atom": 0, "magnetic_order": "none"}, "notes_on_the_results": {"notes": ["Every transition is moved up by 0.64 eV, which makes the least direct gap 3.47 eV, as in HSE06. The band gap in HSE06 is 3.42 eV, and without phonons nothing is absorbed between the two.", "The transition across r²SCAN+rVV10's least direct gap, at a point near k = (0.38, 0.06, 0), is forbidden or nearly so: its Kane energy 2|p|²/m is under 0.01 eV. The first transition at that point whose mean Kane energy is 1 eV or more lies 1.61 eV higher.", "Direct absorption that is under 1 per μm, but can still matter in a thick piece, begins at the least direct gap of 3.47 eV.", "Some polarisation reaches 1 per μm at 4.00 eV, and at 4.32 eV all of them do, a spread of 0.32 eV. By axis, it is first reached at 4.32 eV along a, 4.00 eV along b and 4.08 eV along c.", "Up to 10 eV, the mean ε₂, smoothed by 0.1 eV, has a peak of 6.9 at 7.1 eV."]}, "run_times": {"this_property": ["HSE06 single point with band energies (10 atoms, 36 k-points, bands at 4 k-points): 16 s on 16 vCPUs (Intel Xeon).", "r²SCAN+rVV10 single point with independent-particle optics, 2 runs (10 atoms, 75 k-points): 57 s (1 k-point for the optics, 31 empty bands) and 11 min (57 empty bands, k·p interpolation between the k-points) on 4 vCPUs (Intel Xeon).", "Together these used 53 vCPU-minutes."]}}